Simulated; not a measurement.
{"formula": "SrYScTe4", "space_group": "P2/m", "property": "surface energy and band edges", "of": {"face": "(1 0 -1)", "terminations": ["Te, with Y at 0.17 Å beneath it as cut", "SrScTe2, with Te at 2.89 Å beneath it as cut"]}, "method": {"name": "r²SCAN+rVV10 on a slab", "program": "dft"}, "notes": ["The cut breaks 2.6 Sc–Te (2.90 Å), 2.6 Sr–Te (3.26 Å) and 2.6 Y–Te (3.09 Å) bonds per nm², for the two new faces together.", "The slab's two sides differ, so its energy and stress are their means, and any pair of numbers is in the order of the terminations.", "The slab is bare and stoichiometric. A learned potential (PET-OMat) chose its cut.", "The values leave out spin–orbit coupling.", "The remaining notes are on the crystal's structure and ground state.", "Without spin–orbit coupling, a narrow gap in r²SCAN+rVV10 of a compound of Sb, Te, Hg or Tl can be too wide as well as too narrow.", "With spin–orbit coupling a gap in r²SCAN+rVV10 is usually too narrow, so it needn't be nearer the real one than the gap without."], "caution": "Some of these results are doubtful; see the notes after them.", "structure": {"cell": {"a": 7.324, "b": 4.351, "c": 7.895, "beta": 107.87}, "sites": [["Sr", "1a", 0, 0, 0], ["Y", "1f", 0, 0.5, 0.5], ["Sc", "1g", 0.5, 0, 0.5], ["Te", "2m", 0.2576, 0, 0.729], ["Te", "2n", 0.2764, 0.5, 0.2731]], "relaxed_in": "r²SCAN+rVV10", "starting_structure": "a calculated one, made by putting other elements into a structure from the Materials Project or the Crystallography Open Database and relaxing it with the learned potential PET-OMat", "slab": {"atoms": 28, "thickness_A": 24.5, "surface_cell": {"a": 4.35, "b": 8.97, "gamma": 90.0}}}, "values": {"mean_surface_energy_J_per_m2": null, "ionisation_energy_eV": null, "electron_affinity_eV": null}, "ground_state": {"method": "r²SCAN+rVV10", "program": "dft", "energy_above_hull_meV_per_atom": 36, "magnetic_order": "none"}, "notes_on_the_results": {"notes": ["As cut, the slab seems to have an electric field inside, from a polar cut or from charge that passes between its sides, and it wasn't relaxed. Another termination of this face needn't have one. Such a field tilts a slab's levels, and makes its energy depend on its thickness. So its figures are unreliable, and none is given as a value."], "on_the_method": {"known_error": "None applies, since it gives no value."}}, "run_times": {"this_property": ["The learned potential PET-OMat, first guess at the structure, which DFT may not use (7 atoms): 8 s on 4 vCPUs (Intel Xeon).", "The learned potential PET-OMat, screening and relaxations of candidate slabs, 4 runs (at most 128 atoms): from 53 s (1 face) to 3.9 min (13 faces) on 16 vCPUs, summing to 7.0 min.", "r²SCAN+rVV10 relaxation in a fixed cell, 6 runs (cell with vacuum): from 23 s (28 atoms, 9 k-points, 5 steps) to 47 s (42 atoms, 12 k-points, 4 steps) on 16 vCPUs (AMD EPYC), summing to 3.2 min.", "r²SCAN+rVV10 single point, 14 runs: from 9 s (28 atoms, 4 k-points, cell with vacuum) to 60 s (28 atoms, 91 k-points, cell with vacuum) on 16 vCPUs, summing to 6.4 min.", "r²SCAN+rVV10 single point, 2 runs (7 atoms): 10 s (168 k-points) and 13 s (176 k-points) on 4 vCPUs (AMD EPYC).", "r²SCAN+rVV10 single point with band energies, 3 runs (42 atoms, 16 k-points, cell with vacuum): from 61 s (bands at 16 k-points) to 73 s (bands at 17 k-points) on 16 vCPUs (AMD EPYC), summing to 3.2 min.", "r²SCAN+rVV10 single point with band energies, 2 runs (7 atoms, bands at 1 k-point): 6 s (72 k-points) and 6 s (80 k-points) on 4 vCPUs (AMD EPYC).", "HSE06 single point with band energies (7 atoms, 72 k-points, bands at 1 k-point): 16 s on 16 vCPUs (AMD EPYC).", "HSE06 single point, 3 runs (28 atoms, cell with vacuum): from 51 s (4 k-points) to 2.6 min (6 k-points) on 16 vCPUs, summing to 5.0 min.", "Together these used 6.7 vCPU-hours.", "These runs were for 4 cuts of its faces together."]}}